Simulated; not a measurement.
{"formula": "CrGa2", "space_group": "P4/mmm", "property": "magnetic moments under pressure", "method": {"name": "r²SCAN, from cells of slightly less and more volume with the shape and atoms relaxed, at 0 K", "program": "dft", "known_error": "In our tests of r²SCAN on three strongly magnetic metals, the net moment's fall with pressure was within 12% of the measured one in two of them, but three times too small in YFe₂, and in 29 crystals whose d ln m/d ln V was 1 or more, another meta-GGA found no magnetic order in half, and typically differed by a factor of two in the rest."}, "notes": ["r²SCAN can give V, Cr or Mn moments that are too large, or that the real metal lacks, and may then make it far too soft. In one test, on ten metals in which a third or more of the atoms were of those elements and had at least 1 μB, three bulk moduli were 24 to 43% below the measured ones, and the rest within 18%.", "The remaining notes are on the crystal's structure and ground state.", "r²SCAN puts the magnetic metals Cr, Fe and Co too low in energy beside many of their compounds, so one that has been made can seem unstable, most of all where that element is among its competing phases.", "r²SCAN can give a metal moments that are too large, or that the real one lacks, and can choose the wrong order.", "r²SCAN's large moments on Cr made several metals' volumes over 5% too large in our tests."], "values": {"log_moment_slope_with_log_volume": 1.57, "hydrostatic_bulk_modulus_GPa": 72.4}, "structure": {"cell": {"a": 4.379, "c": 2.682}, "sites": [["Cr", "1a", 0, 0, 0], ["Ga", "2e", 0, 0.5, 0.5]], "relaxed_in": "r²SCAN", "starting_structure": "a calculated one from the Open Quantum Materials Database"}, "ground_state": {"method": "r²SCAN", "program": "dft", "energy_above_hull_meV_per_atom": 37, "magnetic_order": "antiferromagnetic"}, "notes_on_the_results": {"notes": ["With 2% less and more volume (steps of 0.02 in ln V), and the shape and atoms relaxed, in the same magnetic order, the pressure changes by +1.54 and −1.36 GPa, which is a bulk modulus of 72.4 GPa. Each 1% of volume changes a by 0.34% and c by 0.32%.", "The integral of the spin density's size, which is 1.11 μB per atom, changes by −3.18% when squeezed and by +3.08% when stretched, so d ln m/d ln V is 1.57."]}, "run_times": {"this_property": ["r²SCAN relaxation in a fixed cell, 5 runs (6 atoms, 864 k-points, spin-polarised, 1 step): 6 to 10 s each on 16 vCPUs, summing to 42 s."]}}